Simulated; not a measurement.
{"formula": "K6Na3GaSb4", "space_group": "P6_3/mmc", "property": "orbital make-up of the electronic states", "method": {"name": "r²SCAN+rVV10, with Löwdin's projections of the states", "program": "our DFT code", "known_error": "In our tests on 61 crystals, our DFT code and VASP agreed within 0.05 eV on a centre and 1 point on a share nine times in ten, but another choice of orbitals often changes a share by 10 to 60% of itself, and typically moves a centre by 0.1 eV, or by 0.3 for an early metal's d and 0.7 for a metal's p."}, "notes": ["Our DFT code projects the states on free atoms' orbitals, made orthogonal by Löwdin's method, and our own script averages over energy, so counts and shares are approximate.", "A shell's centre is the mean energy of the middle 80% of its filled states, over all its element's atoms, and its marks are the means around their 10% and 90% points. Its count includes its share of the bonds, so a formally empty shell has one too.", "Energies are from the valence-band top, and states are counted down to −17 eV. A shell may have gaps between its marks, so its centre is a mean and needn't be a level. Weight in a distant band can pull a mark far out, and the centre too.", "The shares of the highest filled and the lowest empty state are means over any states that are degenerate with them. Those within 0.3 eV can differ, since a flatter band nearby can outweigh that state.", "These states are calculated without spin–orbit coupling, which would split Sb 5p.", "The remaining notes are on the crystal's structure and ground state.", "Without spin–orbit coupling, a narrow gap in r²SCAN+rVV10 of a compound of Sb, Te, Hg or Tl can be too wide as well as too narrow."], "caution": "Some of these results are doubtful; see the notes after them.", "values": {"filled_shells": {"K 3p": {"electrons_per_atom": 6.0, "centre_eV": -14.73, "lower_mark_eV": -14.9, "upper_mark_eV": -14.6}, "Ga 4s": {"electrons_per_atom": 1.2, "centre_eV": -6.37, "lower_mark_eV": -9.1, "upper_mark_eV": -4.6}, "Ga 4p": {"electrons_per_atom": 2.2, "centre_eV": null, "lower_mark_eV": null, "upper_mark_eV": -1.0}, "Sb 5s": {"electrons_per_atom": 1.7, "centre_eV": -7.93, "lower_mark_eV": -9.1, "upper_mark_eV": -5.6}, "Sb 5p": {"electrons_per_atom": 4.5, "centre_eV": -0.88, "lower_mark_eV": -2.5, "upper_mark_eV": -0.2}}, "shares_within_0.3_eV_of_the_valence_band_top_percent": {"Sb 5p": 94, "the rest": 6}, "shares_within_0.3_eV_of_the_conduction_band_bottom_percent": {"Sb 5p": 24, "Ga 4s": 16, "Ga 4p": 10, "Sb 5s": 5, "the rest": 45}, "shares_of_the_highest_filled_state_percent": {"Sb 5p": 96, "the rest": 4}, "shares_of_the_lowest_empty_state_percent": {"Sb 5s": 19, "Sb 5p": 19, "Ga 4s": 9, "the rest": 52}}, "structure": {"cell": {"a": 10.103, "c": 10.422}, "sites": [["K", "12k", 0.208, 0.416, 0.5384], ["Na", "6h", 0.1153, 0.2306, 0.25], ["Ga", "2c", "1/3", "2/3", 0.25], ["Sb", "2a", 0, 0, 0], ["Sb", "6h", 0.482, 0.964, 0.25]], "relaxed_in": "r²SCAN+rVV10", "starting_structure": "a calculated one from the Materials Project"}, "ground_state": {"method": "r²SCAN+rVV10", "program": "our DFT code", "energy_above_hull_meV_per_atom": 0, "magnetic_order": "none"}, "notes_on_the_results": {"notes": ["Part of Ga 4p lies far down, among the s bands, which pull its lower mark down to −8.1 eV, and can pull its centre too, which comes out at −3.21 eV, so neither is given as a value.", "The highest energy at which K 3p holds most of the states is −14.51 eV, and the next band begins 5.30 eV above that.", "The rest of the states lies in shells that aren't named, such as most elements' outer s, or in no orbital, as between the atoms. At the conduction-band bottom it is so large that the named shells are a poor description. Most metals' empty p shells aren't projected on, so their neighbours' counts and shares take in part of that weight."]}, "run_times": {"this_property": ["Our DFT code, r²SCAN+rVV10 single point with density of states (28 atoms, 3×3×3 k-mesh, 294-point k-mesh for the density of states): 67 s on 16 vCPUs (AMD EPYC)."]}}